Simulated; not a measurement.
{"formula": "Sc3Ga5O12", "space_group": "Ia-3d", "property": "point defect", "of": {"defect": "Sc vacancy"}, "method": {"name": "r²SCAN supercell at one k-point, searched from several starting structures in PBEsol, corrected for its size, and set against HSE06's band edges", "program": "VASP 6.6.1, with our DFT code for the band edges and the permittivity, and pydefect 0.10.1 for the correction", "known_error": "This sort of defect wasn't checked systematically, but donors' levels deeper than 0.1 eV were 0.4 eV from measured ones on average, and anion vacancies' 0.6 eV, and localised holes were up to 0.8 eV too deep; formation energies were 0.5 eV off for Schottky and Frenkel pairs, nearly all in halides, and a like calculation of neutral oxygen vacancies was 0.8 eV off."}, "notes": ["The remaining notes are on the crystal's structure and ground state.", "The gap in r²SCAN is typically 20 to 30% too narrow, by our tests."], "caution": "Some of these results are doubtful; see the notes after them.", "structure": {"cell": {"a": 11.95}, "sites": [["Sc", "24c", 0.125, 0, 0.25], ["Ga", "16a", 0, 0, 0], ["Ga", "24d", 0.375, 0, 0.25], ["O", "96h", 0.0242, 0.0596, 0.6519]], "relaxed_in": "r²SCAN", "starting_structure": "a calculated one from the Alexandria database"}, "values": {"host_band_gap_eV": 5.45, "stable_charges": null, "transition_levels": [{"charges": "+3/+2", "above_valence_band_eV": null, "below_conduction_band_eV": null}, {"charges": "+2/+1", "above_valence_band_eV": null, "below_conduction_band_eV": null}, {"charges": "+1/-1", "above_valence_band_eV": 1.16, "below_conduction_band_eV": 4.29}, {"charges": "-1/-2", "above_valence_band_eV": null, "below_conduction_band_eV": null}, {"charges": "-2/-3", "above_valence_band_eV": 1.86, "below_conduction_band_eV": 3.58, "kind": "hole localised at the defect"}], "formation_energy_with_fermi_level_at_valence_band_top_eV": {"+3": 2.92, "+2": null, "+1": 4.61, "-1": 6.93, "-2": 8.3, "-3": 10.16}, "formation_energy_with_fermi_level_in_mid_gap_eV": 2.0, "growth_for_these_energies": {"favours_the_defect": "most", "chemical_potentials_from_elements_at_0_K_eV": {"Sc": -8.0}, "in_equilibrium_with": ["the phases into which the crystal would decompose, in its place", "O₂ gas at 1000 K and 1 bar", "solid Ga₂O₃ from the Materials Project", "solid ScGaO₃ from the Materials Project"]}, "opposite_growth": {"chemical_potentials_from_elements_at_0_K_eV": {"Sc": -4.61}, "in_equilibrium_with": ["the phases into which the crystal would decompose, in its place", "solid Ga₂O₃ from the Materials Project", "solid ScGaO₃ from the Materials Project", "solid GaO from our own calculations"], "adds_to_formation_energy_eV": 3.39}, "unpaired_electrons": {"+3": 0, "+1": 0, "-1": 0, "-2": 1, "-3": 0}, "capture_of_a_carrier": {"charge_before": -2, "captures": "electron", "zero_phonon_line_eV": 3.58, "relaxation_energy_eV": 1.5, "mean_phonon_energy_meV": 52, "huang_rhys_factor": 28.8, "classical_barrier_to_nonradiative_capture_eV": 0.73, "emission_peak_if_radiative_eV": 2.08, "emission_width_at_300_K_eV": 0.75}}, "ground_state": {"method": "r²SCAN", "program": "our DFT code", "energy_above_hull_meV_per_atom": 51, "magnetic_order": "none"}, "notes_on_the_results": {"notes": ["Charges from +3 to −3 were calculated, in a supercell of 80 atoms whose images lie 10.3 Å apart. There, at one mean-value k-point, away from Γ, VASP relaxed 50 defect structures with PBEsol, and then, with r²SCAN, the best at each charge that the defect held. A relaxation stops, often at its first step in the second functional, once it is predicted to gain under 4 meV more in the first or 8 meV in the second, and that gain is counted. One that runs out of steps may have up to 50 meV left. The size correction (after Kumagai and Oba) uses a static permittivity of 21.", "Aligned by the mean electrostatic potential, HSE06's valence-band top lies 0.73 eV below r²SCAN's, and its conduction-band bottom 0.48 eV above r²SCAN's, whose gap is 4.23 eV with the supercell's settings. Unless it is said below, a deep level stays put while those edges move, so its depth changes by that edge's shift.", "The level (+2/+1) isn't settled: at a charge of +2, its electron might trap itself in so polar a crystal, and no distortion that would trap it was calculated. Whatever that state's energy, the charges +3 and +1 cross 0.85 eV above the valence-band top and 4.60 eV below the conduction-band bottom. The charge of +1 may not be stable at all, since the state at a charge of +2 may lie lower. The level (+1/−1) is where those two charges cross, but the charge 0 may be stable between them, since its hole might trap itself in so polar a crystal, and no distortion that would trap it was calculated. The charge of +1 may not be stable at all, since the state at a charge of 0 may lie lower. The level (−1/−2) isn't settled, since if the localised hole comes out too deep, it comes out too near the valence band. The crossing (−1/−3) doesn't depend on that, and lies 1.61 eV above the valence-band top. At the level (−2/−3) the hole is localised on a single O (one with 2 Ga and 1 Sc neighbours). Its energy is taken from the orbital that it empties, in the distorted cell with that orbital filled, since r²SCAN would spread it out, and moves with the valence-band top from r²SCAN to HSE06.", "At a charge of −3, its 8 nearest O (at first 2.25 to 2.32 Å away) move about 0.25 Å outwards. At a charge of −1, its 8 nearest O (at first 2.25 to 2.32 Å away) move by up to 0.4 Å outwards and 0.2 Å inwards, and two O have formed a bond of 1.52 Å. At a charge of +1, one O atom nearby moves 1.7 Å towards the site, and then has 2 O at 1.40 to 1.56 Å, while 2 other O atoms move 1.0 to 1.1 Å. At a charge of +3, one O atom nearby moves 2.4 Å, into the empty site, and then has 2 O at 1.47 Å, while one other O atom moves 1.8 Å towards the site, and 5 atoms have between them formed 3 O–O bonds of 1.47 to 1.51 Å. At a charge of −2 the defect has the localised hole. 63% of its orbital is on one O, with 23% on another O nearby. The first O's 2 bonds to Ga, of 1.80 to 1.92 Å, lengthen by between 0.05 and 0.12 Å, and its bond to Sc, of 2.15 Å, lengthens by 0.15 Å. Farther out, one O at 2.69 Å moves most, by 0.43 Å inwards.", "These energies put the crystal 51 meV per atom above its competing phases of other formulas, so it is taken as level with them, which narrows the chemical potentials' range or fixes them.", "At a charge of −2 the defect can capture an electron from the conduction-band bottom, which frees 3.58 eV. The atoms then move, by 3.1 amu^½ Å in mass-weighted distance, and give 1.50 eV to phonons, so the emission peaks at 2.08 eV. Of that relaxation, 0.36 eV is the correction for the cell's size, mostly for the ions' polarisation beyond it. The motion and its forces are only those within the cell. By the forces that set off that motion, the phonons' mean energy is 52 meV, and so the Huang–Rhys factor is 29. That makes the band 0.66 eV wide at half its height in the cold, and 0.75 eV at 300 K. The two states' parabolas cross 0.73 eV up, which is the classical barrier to capture without light. Any error in HSE06's gap passes into these energies. Stiff modes rule the phonons' mean energy, so the Huang–Rhys factor is a lower bound. The electron is taken from its band's edge, though by this method it first traps itself in this crystal, by 0.24 eV, which would lower the zero-phonon line by as much. In our tests in GaN, this method's emission peaks were 0.15 to 0.9 eV too low.", "At a charge of −1 at least one starting structure didn't settle, or rearranged the whole cell, and is left out. At a charge of −1 or above, the vacancy's holes can bond the anions around it in many ways. So further starting structures brought those anions together, or moved one towards the empty site. The most promising new structures, if any, were also relaxed in r²SCAN, and count where it finds them clearly lower. A still lower one isn't ruled out.", "These further numbers aren't settled. States at a charge of +2 and 0 aren't counted, since this method can't put a further, loosely held hole on the same footing as the trapped first one. If they are counted, then by r²SCAN's own states, at +3, +2, +1, 0, −1, −2 and −3, without the trapped one, (+3/+2) lies 0.71 eV above the valence-band top, the metastable (0/−1) lies 0.87 eV above the valence-band top and (+2/+1) lies 0.99 eV above the valence-band top.", "There is only a bound on the energy at a charge of +2, so the levels on either side aren't settled. With the Fermi level at the valence-band top, Ga on Sc's site and a distant vacancy of Ga together cost 4.2 eV less, so there this vacancy may turn into such a pair. By this method a hole also traps itself in the perfect crystal, by 0.66 eV, so no more than the rest of its depth binds it to the defect.", "These numbers aren't settled, and are only for information. The charges that came out stable are +3, +1, −1, −2 and −3. With the Fermi level at the valence-band top, the formation energy came out at 8.19 eV or less at a charge of +2. A bound isn't a run's energy, but that of the next charge with a weakly bound carrier added. Counted from the valence-band top, the runs put the level (+3/+1) at 0.85 eV and the level (−1/−2) at 1.37 eV.", "O₂ is taken as no richer than at 1000 K and 1 bar, and all else is at 0 K. With the Fermi level less than 2.06 eV below the conduction-band bottom its energy is below zero, so it would form until it had pushed the Fermi level back. No growth is in equilibrium with so unstable a crystal. Its own atoms' chemical potentials are on average 0.05 eV higher than those that are used, and one element's may be many times that, which would shift the formation energies, but not the levels.", "The size correction reaches 1.7 eV, so the energy at a charge of −3 is less sure. The charge −2 is stable by only 0.25 eV, which is within this method's error, so it may not be stable at all. Only the nearest neighbours are listed, so longer bonds may be left out. HSE06 often makes so wide a gap too narrow, by a few tenths of an eV or, in the widest, by over 2 eV, so levels may lie further from one edge or both than is given, and one just inside the true gap may be missed. The edges' error also passes into the formation energies of charged states, and of those with a shallow or localised carrier."]}, "run_times": {"this_property": ["Our DFT code, r²SCAN single point (80 atoms, 3×3×3 k-mesh): 19 s on 4 vCPUs (Intel Xeon 6975P-C).", "Our DFT code, HSE06 single point (80 atoms, 2×2×2 k-mesh): 4.2 min on 16 vCPUs (Intel Xeon).", "Our DFT code, r²SCAN single point with band energies (80 atoms, 3×3×3 k-mesh, bands at 4 k-points): 25 s on 4 vCPUs (Intel Xeon 6975P-C).", "Our DFT code, r²SCAN DFPT Γ-point phonons, permittivity and Born charges with their ground state (80 atoms, 3×3×3 k-mesh, further k-points of its own for the field's response): 11 s on one H100 GPU.", "pydefect, finite-size charge corrections, 62 runs: 2 to 4 s each on 4 vCPUs, summing to 2.3 min.", "Its runs, timed or not, include those on the perfect crystal, and any on an element, but not those behind its hull of competing phases."]}}